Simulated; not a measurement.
{"formula": "BaAgAuSiTe4", "space_group": "C2", "property": "refractive index and optical absorption", "method": {"name": "r²SCAN with spin–orbit coupling, by independent particles, with the shift that would give HSE06's gap without the coupling, and without excitons, local fields or phonons", "program": "dft", "known_error": "In our tests it missed 15 measured gaps of compounds of Tl, Pb or Bi by 0.4 eV on average, mostly too low, and eight refractive indices were 4% too high."}, "notes": ["Each transition is smeared by 0.1 eV, which limits how well an onset is placed.", "The onsets share the error of HSE06's gap. In our tests on 80 compounds of Cu or Ag, HSE06 missed the measured gap by 0.35 eV on average, and was usually too narrow.", "The remaining notes are on the crystal's structure and ground state.", "r²SCAN+rVV10 puts Cu's and Ag's filled d levels too high, so such a compound's gap is typically 0.6 to 1.1 eV too narrow, and can close."], "caution": "Some of these results are doubtful; see the notes after them.", "structure": {"cell": {"a": 10.66, "b": 8.776, "c": 7.334, "beta": 131.82}, "sites": [["Ag", "2a", 0, 0, 0], ["Ba", "2b", 0, 0.6621, 0.5], ["Au", "2a", 0, 0.3273, 0], ["Si", "2b", 0, 0.1592, 0.5], ["Te", "4c", 0.1858, 0.3233, 0.8836], ["Te", "4c", 0.1899, -0.0048, 0.494]], "relaxed_in": "r²SCAN+rVV10", "starting_structure": "a calculated one from the Open Quantum Materials Database"}, "values": {"refractive_index_at_long_wavelengths": 3.23, "electronic_permittivity": 10.4, "refractive_index_at_589_nm": 3.61, "refractive_index_at_589_nm_by_polarisation": {"along b": 3.36, "at 60° from a": 3.65, "at 18° from c": 3.82}, "birefringence_at_long_wavelengths": 0.277, "birefringence_at_589_nm": 0.46, "abbe_number": null, "onset_of_direct_absorption_at_1_per_μm_eV": 0.42, "onset_above_band_gap_eV": 0.01, "onset_of_direct_absorption_at_10_per_μm_eV": 2.15, "direct_absorption_at_589_nm_per_μm": 8.9, "efficiency_of_an_ideal_solar_cell_0.5_μm_thick_by_direct_absorption_percent": 8.1}, "ground_state": {"method": "r²SCAN+rVV10", "program": "dft", "energy_above_hull_meV_per_atom": 33, "magnetic_order": "none"}, "notes_on_the_results": {"notes": ["Every transition is moved up by 0.11 eV, which without the coupling would make the least direct gap 0.43 eV, as in HSE06. The coupling narrows r²SCAN's least direct gap by 0.02 eV, to 0.30 eV, which the shift makes 0.42 eV. It narrows r²SCAN's band gap by 0.02 eV, and the same change turns the 0.43 eV in HSE06 into 0.41 eV.", "The polarisations' onsets lie close together: their spread, from where one reaches 1 per μm to where all do, is 0.01 eV.", "Up to 7 eV, the mean ε₂, smoothed, has peaks of 2.3 at 0.5 eV and 12 at 3.6 eV.", "Light of 589 nm lies above the direct gap, so the index there is the real part of a complex one, which we haven't tested and which can change fast with the wavelength. The mean index rises by 0.2611 from 656 to 486 nm, for an Abbe number of 10.0, which doesn't count, since the crystal absorbs at or near those wavelengths.", "Sunlight (AM1.5G) offers 66.9 mA/cm² above the band gap of 0.41 eV, of which a film 500 nm thick on a mirror, with no reflection at its front, absorbs 55.3. With only the radiative loss of a perfect absorber with that gap, a film's efficiency would be 8.1%.", "Without the coupling, by the same functional and shift, absorption would reach 1 per μm at 0.43 eV, which is at its band gap of 0.43 eV; at 589 nm the absorption would be 6.6 per μm and the index 3.57; a film's efficiency would be 8.9%.", "The coupling could be strong enough here to have inverted the bands, which this crystal's symmetry wouldn't show. If it has, this isn't an ordinary insulator's spectrum."]}, "run_times": {"this_property": ["r²SCAN single point, 2 runs (8 atoms): 16 s (45 k-points) and 30 s (180 k-points) on 4 vCPUs (AMD EPYC).", "r²SCAN single point with band energies (8 atoms, 100 k-points, bands at 171 k-points): 18 s on 16 vCPUs (AMD EPYC).", "r²SCAN single point with band energies, 4 runs (8 atoms, 100 k-points): from 17 s (bands at 6 k-points) to 36 s (bands at 45 k-points) on 4 vCPUs (AMD EPYC), summing to 1.7 min.", "HSE06 single point with band energies, 2 runs (8 atoms, 60 k-points): 49 s (bands at 5 k-points) and 53 s (bands at 4 k-points) on 16 vCPUs (AMD EPYC).", "HSE06 single point (8 atoms, 60 k-points): 2.3 min on 16 vCPUs (AMD EPYC).", "r²SCAN+SOC single point with band energies (8 atoms, 60 k-points, with a search for the band edges over many further k-points): 26 s on 16 vCPUs (AMD EPYC).", "r²SCAN+SOC ground state and band symmetries (8 atoms, 4×4×4 k-mesh): 39 s on 16 vCPUs (AMD EPYC).", "r²SCAN+SOC single point with independent-particle optics (8 atoms, 180 k-points, 1,440-point k-mesh for the optics, 100 empty bands): 47 min on 16 vCPUs (AMD EPYC).", "r²SCAN single point with independent-particle optics (8 atoms, 180 k-points, 1,440-point k-mesh for the optics, 50 empty bands): 3.9 min on 16 vCPUs (AMD EPYC).", "r²SCAN single point with independent-particle optics (8 atoms, 5×5×5 k-mesh, 50 empty bands): 30 min on 4 vCPUs (AMD EPYC).", "Together these used 17 vCPU-hours."]}}